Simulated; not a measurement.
{"formula": "CaZrNbIr2", "space_group": "I-4m2", "property": "Bader charges", "method": {"name": "r²SCAN, with Bader's analysis of the density", "program": "our DFT code", "known_error": "In our tests on over 100 crystals, our DFT code's and VASP's mean charges of an element differed by 0.01 e in the median, and by about 0.3 e at most, in perchlorates, where our DFT code's match a calculation with all the electrons."}, "notes": ["A Bader charge is not an oxidation state: in a salt it's usually smaller, and in an alloy it also counts how the atoms share the space.", "Our own script averages the atoms' charges, and gives any maximum of the density on a bond between two like atoms of a non-metal or metalloid to those atoms.", "Electrons between the atoms, as in an electride, count as an atom's unless the density has a maximum there.", "The values leave out spin–orbit coupling."], "values": {"mean_charges_e": {"Ca": 1.41, "Zr": 1.53, "Nb": 1.08, "Ir": -2.01}, "mean_basin_volumes_Å3": {"Ca": 14.3, "Zr": 14.8, "Nb": 16.9, "Ir": 30.6}}, "structure": {"cell": {"a": 4.498, "c": 10.596}, "sites": [["Ca", "2a", 0, 0, 0], ["Zr", "2c", 0, 0.5, 0.25], ["Nb", "2d", 0, 0.5, 0.75], ["Ir", "4e", 0, 0, 0.3792]], "relaxed_in": "r²SCAN", "starting_structure": "a calculated one from the Open Quantum Materials Database"}, "ground_state": {"method": "r²SCAN", "program": "our DFT code", "energy_above_hull_meV_per_atom": 6, "magnetic_order": "none"}, "run_times": {"this_property": ["Our DFT code, r²SCAN single point with Bader charges (5 atoms, 864 k-points): 19 s on 4 vCPUs (AMD EPYC)."]}}